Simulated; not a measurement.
{"formula": "NaLiPaSe3", "space_group": "P2_1/m", "property": "refractive index and optical absorption", "method": {"name": "r²SCAN+rVV10 by independent particles, moved to HSE06's gap, without excitons, local fields, phonons or spin–orbit coupling", "program": "dft", "known_error": "We have no test on magnets, and in our tests on 54 other crystals with direct gaps over 1.2 eV, it missed the refractive index measured below the gap by 3% on average."}, "notes": ["Spin–orbit coupling, which is left out, splits a partly filled f shell, and may change the gap and this spectrum markedly.", "The onsets share the error of HSE06's gap. We have no test on such magnets, and in our tests on four magnetic dioxides of actinides HSE06 missed the measured gap by 0.3 eV on average.", "The remaining notes are on the crystal's structure and ground state.", "Few compounds of Pa have been made, so a missing competing phase is likelier than usual.", "A partly filled 5f shell has several states in r²SCAN, and a calculation can end in one that is up to 0.1 eV per atom above the lowest, with another gap and another ranking of the magnetic orders.", "r²SCAN puts the filled 5f levels of protactinium too high and the empty ones too low, so the real gap may be much wider than r²SCAN's.", "With spin–orbit coupling a gap in r²SCAN+rVV10 is usually too narrow, so it needn't be nearer the real one than the gap without.", "r²SCAN+rVV10 can choose the wrong magnetic order, or give one to a crystal that really has none."], "caution": "Some of these results are doubtful; see the notes after them.", "values": {"refractive_index_at_long_wavelengths": 2.32, "electronic_permittivity": 5.38, "refractive_index_at_589_nm": 2.55, "refractive_index_at_589_nm_by_polarisation": {"at 29° from a": 2.39, "at 26° from b": 2.6, "at 39° from c": 2.65}, "birefringence_at_long_wavelengths": 0.137, "birefringence_at_589_nm": 0.257, "abbe_number": null, "onset_of_direct_absorption_at_1_per_μm_eV": 2.13, "onset_above_band_gap_eV": 0.05, "onset_of_direct_absorption_at_10_per_μm_eV": 4.04, "direct_absorption_at_589_nm_per_μm": 0.65, "efficiency_of_an_ideal_solar_cell_0.5_μm_thick_by_direct_absorption_percent": 17.0}, "structure": {"cell": {"a": 7.171, "b": 4.202, "c": 9.856, "beta": 91.41}, "sites": [["Na", "2e", 0.0853, 0.25, 0.179], ["Li", "2e", 0.7895, 0.25, 0.4811], ["Pa", "2e", 0.4061, 0.25, 0.8117], ["Se", "2e", 0.0822, 0.25, 0.6593], ["Se", "2e", 0.4352, 0.25, 0.3383], ["Se", "2e", 0.7303, 0.25, 0.0059]], "relaxed_in": "r²SCAN+rVV10", "starting_structure": "a calculated one from the Alexandria database"}, "ground_state": {"method": "r²SCAN+rVV10", "program": "dft", "energy_above_hull_meV_per_atom": 33, "magnetic_order": "antiferromagnetic"}, "notes_on_the_results": {"notes": ["Every transition is moved up by 1.38 eV, which makes the least direct gap 2.09 eV, as in HSE06. That is also its band gap, to within 0.02 eV.", "The transition across r²SCAN+rVV10's least direct gap is forbidden or nearly so: its Kane energy 2|p|²/m is under 0.01 eV. The first transition at that point whose mean Kane energy is 1 eV or more lies 2.63 eV higher.", "Some polarisation reaches 1 per μm at 2.11 eV, and at 2.20 eV all of them do, a spread of 0.09 eV. The first polarisation lies at 33° from c and the last at 38° from a, 77° apart.", "Up to 9 eV, the mean ε₂, smoothed by 0.1 eV, has peaks of 0.77 at 2.3 eV, 6.9 at 4.9 eV, 6.6 at 5.7 eV and 7.5 at 8.3 eV.", "Light of 589 nm lies above the direct gap, so the index there is the real part of a complex one, which we haven't tested and which can change fast with the wavelength. The mean index doesn't rise from 656 nm to 486, where it is 2.45 and 2.41, so it has no Abbe number.", "Sunlight (AM1.5G) offers 13.0 mA/cm² above the band gap of 2.07 eV, of which a film 500 nm thick on a mirror, with no reflection at its front, absorbs 10.4. With only the radiative loss of a perfect absorber with that gap, a film's efficiency would be 17.0%. That is as uncertain as the absorption near the edge.", "The shift exceeds the gap that it corrects, so the strength of the absorption near the edge is uncertain. Where that absorption is strong, the index is uncertain too, even at long wavelengths. In a magnet one shift for all transitions is crude, and those within an ion's own shell, which colour many such crystals, are missing. With Pa, spin–orbit coupling could lower the edge by anything from almost nothing to about 1.2 eV, and no value from this spectrum is corrected for that. If p, d or f levels of Pa form a band edge, spin–orbit coupling mixes them, which can brighten a weak or forbidden transition, though not one that parity forbids, and can shrink the spread between polarisations. r²SCAN+rVV10 misplaces the f levels of Pa, so the transitions from or to them are unreliable.", "The remaining notes are on the crystal's structure and ground state.", "The crystal's relaxation moved far from the starting structure.", "The ground state's moments on protactinium are the spins alone, without the orbital moments that spin–orbit coupling brings. The real moments on protactinium, and their order, may be quite different, or they may vanish.", "The ground state's band edges weren't searched for again with spin–orbit coupling, so its gap with that may be too wide."]}, "run_times": {"this_property": ["HSE06 single point with band energies, 2 runs (24 atoms, 12 k-points, bands at 8 k-points, spin-polarised): 32 to 42 min each on 16 vCPUs (Intel Xeon).", "PBEsol+U single point, 2 runs (24 atoms, 4 k-points, spin-polarised): 30 s to 5.7 min each on 4 vCPUs (Intel Xeon).", "PBEsol+U search for the lowest filling of the orbitals (24 atoms, 4 k-points, spin-polarised, light settings): 7.2 min on 4 vCPUs (Intel Xeon).", "r²SCAN+rVV10 single point with independent-particle optics, 2 runs (24 atoms, 72 k-points, spin-polarised): 3.1 min (1 k-point for the optics, 84 empty bands) and 78 min (156 empty bands, k·p interpolation between the k-points) on 16 vCPUs (Intel Xeon).", "Together these used 42 vCPU-hours."]}}